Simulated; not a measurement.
{"formula": "LaB6", "space_group": "Pm-3m", "property": "relaxed structure and ground state", "method": {"name": "revPBE+D3", "program": "dft", "in_general": "The crystal is relaxed with density functional theory in a plane-wave PAW code, using revPBE+D3, with spin. That is revPBE, a GGA functional, with the D3(BJ) correction for dispersion forces. DFT starts from a learned potential's guess (PET-MAD or PET-OMat) where that lies near the starting structure, and from the starting structure too where the guess goes far. A few collinear magnetic orders are tried wherever a moment survives, and the relaxation keeps the starting symmetry unless such an order lowers it. All this is at 0 K, for perfectly ordered crystals, without zero-point energy, spin–orbit coupling or a Hubbard U."}, "structure": {"cell": {"a": 4.115}, "sites": [["La", "1a", 0, 0, 0], ["B", "6f", 0.1991, 0.5, 0.5]], "relaxed_in": "revPBE+D3", "starting_structure": "a measured one from the Crystallography Open Database", "before_relaxation": {"space_group": "Pm-3m", "cell": {"a": 4.157}, "sites": [["La", "1a", 0, 0, 0], ["B", "6f", 0.1985, 0.5, 0.5]]}}, "values": {"volume_Å3_per_atom": 9.96, "density_g_per_cm3": 4.86, "formation_energy_eV_per_atom": -0.59, "band_gap_eV": 0.0, "magnetic_order": "none"}, "measured": ["Measured at an unlisted temperature: a = 4.157 Å (source paper unknown; COD 2104747). The relaxed volume is 3.0% smaller. In the measured cell, the relaxed fractional coordinates put every atom within 0.01 Å of its measured place."], "notes_on_the_results": {"notes": ["Relaxed LaB₆: space group Pm-3m, 7 atoms in the primitive cell, 9.96 Å³ per atom, 4.86 g/cm³", "Neighbours: La has 24 B at 3.02 Å. B has 5 B (1 at 1.64 and 4 at 1.75 Å) and 4 La at 3.02 Å.", "Formation energy: −0.590 eV per atom, from double hcp La (space group P6_3/mmc) and α-rhombohedral B (space group R-3m).", "Magnetism: no moments survive from a start with parallel spins.", "Band gap (revPBE+D3): none, so it is a metal. The density of states at the Fermi level, averaged over about 0.1 eV, is 0.12 per eV per atom."]}, "run_times": {"this_calculation": ["revPBE+D3 single point, 4 runs (7 atoms): from 1 s (500 k-points, light settings) to 2 s (500 k-points, spin-polarised, light settings) on 4 vCPUs (AMD EPYC), summing to 7 s.", "revPBE+D3 relaxation (7 atoms, 500 k-points, 5 steps): 6 s on 4 vCPUs (AMD EPYC).", "revPBE+D3 single point with band energies (7 atoms, 686 k-points, bands at 118 k-points): 2 s on 4 vCPUs (AMD EPYC).", "s-dftd3, D3 dispersion energies at several volumes (7 atoms): 1 s on 4 vCPUs (AMD EPYC).", "Together these used 64 vCPU-seconds."]}}